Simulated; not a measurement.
{"formula": "Nb6HI11", "space_group": "Pccn", "property": "Bader charges", "method": {"name": "r²SCAN+rVV10, with Bader's analysis of the density", "program": "our DFT code", "known_error": "In our tests on over 100 crystals, our DFT code's and VASP's mean charges of an element differed by 0.01 e in the median, and by about 0.3 e at most, in perchlorates, where our DFT code's match a calculation with all the electrons."}, "notes": ["Sites are numbered by element in the order of the structure's list, and are given only where an element's atoms differ by 0.05 e or more.", "A Bader charge is not an oxidation state: in a salt it's usually smaller, and in an alloy it also counts how the atoms share the space.", "Our own script averages the atoms' charges, and gives any maximum of the density on a bond between two like atoms of a non-metal or metalloid to those atoms.", "The values leave out spin–orbit coupling.", "The remaining notes are on the crystal's structure and ground state.", "Without a U, the gap in r²SCAN+rVV10 of a compound with moments on an open d shell can be several times too narrow.", "r²SCAN+rVV10 can choose the wrong magnetic order, or give one to a crystal that really has none."], "values": {"mean_charges_e": {"Nb": 1.02, "H": -0.52, "I": -0.51}, "charges_of_unlike_sites_e": {"I1": -0.6, "I2": -0.47, "I3": -0.49, "I4": -0.47, "I5": -0.59, "I6": -0.47}, "mean_basin_volumes_Å3": {"Nb": 15.7, "H": 3.3, "I": 44.6}}, "structure": {"cell": {"a": 11.369, "b": 15.472, "c": 13.607}, "sites": [["Nb", "8e", 0.0684, 0.5506, 0.3749], ["Nb", "8e", 0.1015, 0.1043, 0.975], ["Nb", "8e", 0.1346, 0.5496, 0.5815], ["H", "4a", 0, 0, 0], ["I", "4c", 0.25, 0.25, 0.4231], ["I", "8e", 0.0241, 0.1098, 0.7715], ["I", "8e", 0.0948, 0.7143, 0.4771], ["I", "8e", 0.1599, 0.1147, 0.1796], ["I", "8e", 0.1663, 0.6248, 0.1944], ["I", "8e", 0.1963, 0.5037, 0.9348]], "relaxed_in": "r²SCAN+rVV10", "starting_structure": "a measured one, of the deuterated compound, from the Crystallography Open Database"}, "ground_state": {"method": "r²SCAN+rVV10", "program": "our DFT code", "energy_above_hull_meV_per_atom": 0, "magnetic_order": "antiferromagnetic"}, "notes_on_the_results": {"notes": ["The remaining notes are on the crystal's structure and ground state.", "The crystal's relaxation began in space group Pna2_1 with 72 atoms in the primitive cell, and ended within 0.03 Å of the higher symmetry of space group Pccn."]}, "run_times": {"this_property": ["Our DFT code, r²SCAN+rVV10 single point with Bader charges (72 atoms, 24 k-points, spin-polarised): 18 min on 32 vCPUs (Intel Xeon)."]}}